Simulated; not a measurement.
{"formula": "Sc4PtGa12", "space_group": "Im-3m", "property": "electric field gradients and quadrupole couplings", "method": {"name": "r²SCAN", "program": "dft", "known_error": "In our tests on 74 crystals, 83 quadrupole couplings of various elements lay typically 10% from the measured ones, and within 25% four times in five, though small ones can be far off."}, "notes": ["The gradients are for atoms at rest. Vzz is the tensor's principal value of largest size. A coupling is the size of eQVzz/h, for the isotope's tabulated quadrupole moment Q (Stone, IAEA, INDC(NDS)-0833, 2021). A site's number counts its element's sites in the structure's order.", "Spin–orbit coupling is left out, which can move the gradients at and beside Pt. In our tests it moved some heavy elements' by next to nothing, and Bi's in Bi₂Se₃ by over half."], "caution": "Some of these results are doubtful; see the notes after them.", "structure": {"cell": {"a": 8.334}, "sites": [["Sc", "8c", 0.25, 0.25, 0.25], ["Pt", "2a", 0, 0, 0], ["Ga", "12d", 0.25, 0, 0.5], ["Ga", "12e", 0.2975, 0, 0]], "relaxed_in": "r²SCAN", "starting_structure": "a calculated one from the Alexandria database"}, "values": {"sites": {"Sc": {"Vzz_1e21_V_per_m2": 2.45, "asymmetry": 0.0, "isotope": "45Sc", "quadrupole_coupling_size_MHz": 13.0, "highest_NQR_line_MHz": 2.79}, "Pt": {"Vzz_1e21_V_per_m2": 0.0}, "Ga1": {"Vzz_1e21_V_per_m2": 5.5, "asymmetry": 0.0, "Vzz_axis": "along ⟨100⟩", "isotope": "69Ga", "quadrupole_coupling_size_MHz": 22.7, "highest_NQR_line_MHz": 11.4}, "Ga2": {"Vzz_1e21_V_per_m2": -1.83, "asymmetry": 0.0, "Vzz_axis": "along ⟨100⟩ (towards a neighbouring Pt)", "isotope": "69Ga", "quadrupole_coupling_size_MHz": 7.58, "highest_NQR_line_MHz": 3.79}}}, "ground_state": {"method": "r²SCAN", "program": "dft", "energy_above_hull_meV_per_atom": 14, "magnetic_order": "none"}, "notes_on_the_results": {"notes": ["At Ga2, a coarser mesh of k-points changes the gradient by 11%.", "By Löwdin's projections, Ga1's p orbital along the axis of Vzz holds 0.61 electrons, and the two across it 0.79 each on average; Ga2's p orbital along the axis of Vzz holds 0.75 electrons, and the two across it 0.76 each on average. These counts move charge from anions to cations, so they compare only between sites with like neighbours, and to about 0.03 electron. In our tests an imbalance of under 0.2 electron followed the gradient poorly.", "At Sc, a coarser mesh of k-points may change the gradient by up to a quarter, or by 0.04 × 10²¹ V/m² where it is small."]}, "run_times": {"this_property": ["r²SCAN single point with electric field gradients (17 atoms, 9×9×9 k-mesh): 11 s on 16 vCPUs (AMD EPYC).", "r²SCAN single point with electric field gradients (17 atoms, 7×7×7 k-mesh): 17 s on 4 vCPUs (AMD EPYC).", "r²SCAN single point (17 atoms, 7×7×7 k-mesh): 22 s on 4 vCPUs (AMD EPYC).", "Together these used 5.5 vCPU-minutes."]}}